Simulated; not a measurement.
{"formula": "Ba2SrGa2", "space_group": "Immm", "property": "electric field gradients and quadrupole couplings", "method": {"name": "r²SCAN", "program": "dft", "known_error": "In our tests on 74 crystals, 83 quadrupole couplings of various elements lay typically 10% from the measured ones, and within 25% four times in five, though small ones can be far off."}, "notes": ["The gradients are for atoms at rest. Vzz is the tensor's principal value of largest size. A coupling is the size of eQVzz/h, for the isotope's tabulated quadrupole moment Q (Stone, IAEA, INDC(NDS)-0833, 2021)."], "caution": "Some of these results are doubtful; see the notes after them.", "values": {"sites": {"Ba": {"Vzz_1e21_V_per_m2": 5.0, "asymmetry": 0.17, "isotope": "137Ba", "quadrupole_coupling_size_MHz": 28.5, "highest_NQR_line_MHz": 14.3}, "Sr": {"Vzz_1e21_V_per_m2": 8.96, "asymmetry": 0.52, "isotope": "87Sr", "quadrupole_coupling_size_MHz": 66.1, "highest_NQR_line_MHz": 10.8}, "Ga": {"Vzz_1e21_V_per_m2": 9.32, "asymmetry": 0.37, "Vzz_axis": "along c", "isotope": "69Ga", "quadrupole_coupling_size_MHz": 38.5, "highest_NQR_line_MHz": 19.7}}}, "structure": {"cell": {"a": 5.656, "b": 7.339, "c": 8.706}, "sites": [["Ba", "4i", 0, 0, 0.2867], ["Sr", "2b", 0, 0.5, 0.5], ["Ga", "4g", 0, 0.3273, 0]], "relaxed_in": "r²SCAN", "starting_structure": "a calculated one from the Alexandria database"}, "ground_state": {"method": "r²SCAN", "program": "dft", "energy_above_hull_meV_per_atom": 57, "magnetic_order": "none"}, "notes_on_the_results": {"notes": ["By Löwdin's projections, Ga's p orbital along the axis of Vzz holds 0.65 electrons, and the two across it 0.84 each on average. These counts move charge from anions to cations, so they compare only between sites with like neighbours, and to about 0.03 electron. In our tests an imbalance of under 0.2 electron followed the gradient poorly.", "At Ba and Sr, a coarser mesh of k-points may change the gradient by up to a quarter, or by 0.04 × 10²¹ V/m² where it is small."]}, "run_times": {"this_property": ["r²SCAN single point with electric field gradients (5 atoms, 2,304 k-points): 13 s on 16 vCPUs (AMD EPYC).", "r²SCAN single point with electric field gradients (5 atoms, 1,152 k-points): 14 s on 4 vCPUs (AMD EPYC).", "r²SCAN single point (5 atoms, 576 k-points): 12 s on 4 vCPUs (AMD EPYC).", "Together these used 5.2 vCPU-minutes."]}}